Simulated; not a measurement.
{"material": "Fm-3m HfO₂(110), distorted by relaxation, on Pm-3m RuAl(110)", "what": "A dielectric film's permittivity, and the inverse capacitance of its ideal interface, calculated in r²SCAN+rVV10", "check_against_measurements": "The interface capacitance from this method failed its check against measurements, so it is only an ideal, abrupt interface's and shouldn't be taken for a real device's. On six measured capacitors it did worse than guessing, being about 60 m²/F too low for two of amorphous Al₂O₃, for which sapphire stood in, and from 7 too low to 9 too high for the others. The permittivities were far better than guessing, but also missed the bars that were set beforehand: the static one through a few crystals with soft modes, and the electronic one narrowly.", "cell": {"method": "Both lattices are from r²SCAN+rVV10 in VASP, and the electrode is strained to fit the film. This is the pair's smallest fit, whose faces needn't be those that would grow. The learned potential PET-MAD, with D3's dispersion, relaxed 32 placings and chose the endings and how the two lie. r²SCAN+rVV10 in our DFT code then relaxed the stack to 0.01 eV/Å, within any symmetry that it nearly had, and with the electrode's last 3 Å held where that potential left it. The DFT runs have no spin. It wasn't searched for unstable modes, and nothing tests whether the two would react.", "film": {"bulk_lattice_lengths_A": [5.038, 5.038, 5.038], "atoms": 72, "thickness_between_outer_atoms_A": 20.1, "plane_at_the_interface_before_relaxing": "2 Hf and 4 O"}, "electrode": {"bulk_lattice_lengths_A": [2.979, 2.979, 2.979], "atoms": 30, "thickness_between_outer_atoms_A": 8.8, "plane_at_the_interface_before_relaxing": "3 Ru and 3 Al", "strain_in_the_plane": "−2.4% and −2.4%"}, "shortest_distance_across": "1.92 Å, from the electrode's Al to the film's O"}, "warnings": ["Some of these results are doubtful; see the notes after them."], "definitions": "The permittivity is along the film's normal. For a film of thickness t, 1/C per area is t/(ε ε₀) plus this one interface's inverse capacitance, and a capacitor's other interface adds its own. t counts from where the film would begin if all its atoms had the density of its middle, and each Å by which that plane is moved into the film adds 11.29/ε m²/F. A negative value only means that the film acts thinner than t. The added oxide thickness is the same quantity in Å of SiO₂. The electrode's imperfect screening is included. A small part of that, the Fermi level's rise within its bands, was worked out from its levels outside the program. Here t counts from 1.10 Å above the electrode's highest atom. Our DFT code's own output counts t from the input's dielectric_boundary, midway between the two sides, and lacks that small part, so it prints another value.", "with_relaxed_ions": {"method": "r²SCAN+rVV10, on 5×4 k-points with 0.15 eV of Gaussian smearing. A charged sheet over the film draws in 3×10¹² electrons per cm², and the values come from a straight line through the potential's change in the film. The ions relax in its field, at 0 K, with the film free along its normal and in shear but clamped in its plane. Constant forces cancel those that the first relaxation left.", "program": "Our DFT code (PAW, 500 eV)", "known_error": "The permittivity was a median of 4% from measurements at room temperature, on 39 crystals, but four of the five measured above 30 came out 18 to 110% too high. The inverse capacitance failed its check, and in trials on about 40 stacks a thicker film, a tighter relaxation or an electrode's finer k-mesh moved it by up to 0.8 m²/F, but for one that then fell into another structure.", "warnings": ["Some of these results are doubtful; see the notes after them."], "errors_from_the_lines_bend_and_any_leak_alone": {"permittivity": 0.3, "inverse_capacitance_m2_per_F": 0.03}, "static_permittivity": 30.8, "inverse_interface_capacitance_m2_per_F": 1.0, "added_oxide_thickness_A": 0.3, "notes_on_the_results": {"warnings": ["So high a permittivity rests on a soft mode, and is very sensitive to the lattice and the temperature."]}}, "with_frozen_ions": {"method": "r²SCAN+rVV10, on 5×4 k-points with 0.15 eV of Gaussian smearing. A charged sheet over the film draws in 3×10¹² electrons per cm², and the values come from a straight line through the potential's change in the film. The ions are frozen.", "program": "Our DFT code (PAW, 500 eV)", "known_error": "The permittivity was 5% too high on average, against 36 measured crystals. This inverse capacitance wasn't compared with measurements. A k-mesh twice as fine moved it by up to 0.3 m²/F on ten electrodes. VASP repeated it within 0.5 on five of the six stacks that had a value in both codes.", "errors_from_the_lines_bend_and_any_leak_alone": {"permittivity": 0.02, "inverse_capacitance_m2_per_F": 0.08}, "electronic_permittivity": 4.76, "inverse_interface_capacitance_m2_per_F": -0.5, "added_oxide_thickness_A": -0.2}, "bulk_crystal": {"method": "The dielectric response of the film's bulk crystal in r²SCAN+rVV10, along the film's normal, at 0 K and in a fixed cell", "program": "our DFT code", "known_error": "Against measurements, the electronic value was 5% too high on average (41 crystals). The static one was a median of 5% off (43), but up to 60% too high where a mode is soft, and over three times too high in rutile.", "pressure_at_this_lattice_GPa": 1.4, "static_permittivity": 31.9, "electronic_permittivity": 4.93}, "structure": {"about": "As relaxed above. The first 72 atoms are the film's.", "cell_in_the_plane_A": [[0.0, 5.038], [-7.125, 0.0]], "symbols": "Hf O O Hf O O Hf O O Hf O O Hf O O Hf O O Hf O O Hf O O Hf O O Hf O O Hf O O Hf O O Hf O O Hf O O Hf O O Hf O O Hf O O Hf O O Hf O O Hf O O Hf O O Hf O O Hf O O Hf O O Ru Al Ru Al Ru Al Ru Al Ru Al Ru Al Ru Al Ru Al Ru Al Ru Al Ru Al Ru Al Ru Al Ru Al Ru Al", "positions_A": "-1.78 2.56 36.45; -3.44 3.73 36.70; -7.01 1.29 36.70; -7.13 5.03 35.05; -1.78 1.19 35.01; -1.78 3.74 34.75; -1.78 2.49 33.02; -6.96 3.79 33.09; -3.40 1.23 33.09; -3.57 -0.01 31.32; -1.78 1.26 31.10; -1.78 3.80 31.47; -1.78 2.51 29.47; -3.36 3.80 29.48; 0.20 1.22 29.48; -3.57 -0.01 27.68; -1.78 1.22 27.88; -1.78 3.79 27.46; -1.78 2.53 25.86; -3.78 3.80 25.86; -3.35 1.22 25.86; -3.57 -0.01 24.06; -1.78 1.23 23.83; -1.78 3.80 24.28; -1.78 2.49 22.22; -3.34 3.80 22.24; -3.79 1.22 22.24; -3.57 5.03 20.46; -1.78 1.21 20.66; -1.78 3.79 20.19; -1.79 2.56 18.51; -3.77 3.77 18.65; -3.36 1.25 18.65; -3.57 -0.01 16.96; -1.78 1.36 16.60; -1.78 3.90 16.97; -5.35 2.46 36.45; -7.25 3.73 36.70; -3.69 1.29 36.70; -3.57 5.03 35.05; -5.35 1.28 34.75; -5.35 3.83 35.01; -5.35 2.54 33.02; -3.73 3.79 33.09; -7.29 1.23 33.09; 0.00 -0.01 31.32; -5.35 1.22 31.47; -5.35 3.77 31.10; -5.35 2.51 29.47; -0.20 3.80 29.48; -3.77 1.22 29.48; 0.00 -0.01 27.68; -5.35 1.24 27.46; -5.35 3.80 27.88; -5.35 2.50 25.86; 0.21 3.80 25.86; -0.22 1.22 25.86; 0.00 -0.01 24.06; -5.35 1.22 24.28; -5.35 3.79 23.83; -5.35 2.53 22.22; -0.23 3.80 22.24; 0.22 1.22 22.24; -7.13 5.03 20.47; -5.35 1.24 20.19; -5.35 3.81 20.66; -5.34 2.47 18.51; -6.92 3.79 18.62; -0.21 1.24 18.62; 0.00 -0.01 16.95; -5.35 1.13 16.97; -5.35 3.67 16.60; -2.38 4.19 6.00; -2.38 1.67 6.03; -1.19 0.83 8.14; -3.57 5.03 8.12; -2.39 4.21 10.27; -2.41 1.71 10.27; -1.25 0.88 12.35; -3.57 5.03 12.49; -2.31 4.10 14.64; -2.34 1.59 14.78; -4.75 0.83 6.00; -4.75 3.35 6.03; -3.57 2.51 8.14; -5.94 1.67 8.12; -4.75 0.81 10.27; -4.72 3.32 10.27; -3.57 2.51 12.53; -5.93 1.65 12.36; -4.82 0.92 14.64; -4.80 3.43 14.78; 0.00 2.51 6.00; 0.00 5.03 6.03; -5.94 4.19 8.14; -1.19 3.35 8.12; 0.00 2.51 10.24; 0.00 5.03 10.27; -5.88 4.15 12.35; -1.20 3.38 12.36; 0.00 2.51 14.43; 0.00 5.03 14.16"}, "notes_on_the_results": {"warnings": ["In the film's middle, bonds have changed by 0.10 Å rms and the spacing by +1.5%. So it is no longer quite the named crystal."]}, "run_times": ["structure search with the learned potential PET-MAD and D3 (102 atoms): 136 s on 16 vCPUs (AMD EPYC).", "r²SCAN+rVV10 relaxation of the stack in our DFT code (102 atoms): 424 s on 16 vCPUs (AMD EPYC).", "r²SCAN+rVV10 gating of the stack with frozen ions in our DFT code (102 atoms): 648 s on 16 vCPUs (Intel Xeon).", "r²SCAN+rVV10 gating of the stack with relaxed ions in our DFT code (102 atoms): 1,160 s on 32 vCPUs (AMD EPYC).", "r²SCAN+rVV10 dielectric response of the bulk crystal in our DFT code (3 atoms): 16 s on 16 vCPUs (AMD EPYC)."]}